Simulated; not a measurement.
{"formula": "LiSrAl3N4", "space_group": "P-1", "property": "relaxed structure and ground state", "method": {"name": "r²SCANh", "program": "dft", "in_general": "The crystal is relaxed with density functional theory in a plane-wave PAW code, using r²SCANh, a hybrid of r²SCAN with a tenth of exact exchange, with spin. DFT starts from a learned potential's guess (PET-MAD or PET-OMat) where that lies near the starting structure, and from the starting structure too where the guess goes far. A few collinear magnetic orders are tried wherever a moment survives, and the relaxation keeps the starting symmetry unless such an order lowers it. All this is at 0 K, for perfectly ordered crystals, without zero-point energy, spin–orbit coupling, a Hubbard U or long-range dispersion forces. Here r²SCAN relaxes each crystal first and searches its magnetic orders. r²SCANh then relaxes it again on a coarser k-mesh, and its energy is corrected to the usual mesh by the change that r²SCAN shows between the two. That leaves an error of about 2 meV per atom in an insulator, and up to 20 in a metal. Where both functionals give a crystal no moments and a gap of over 0.15 eV, and r²SCAN shows that the coarser mesh displaces its structure, that is corrected in the same way."}, "structure": {"cell": {"a": 5.825, "b": 7.457, "c": 9.896, "alpha": 83.63, "beta": 76.83, "gamma": 79.59}, "sites": [["Li", "2i", 0.0316, 0.1741, 0.3879], ["Li", "2i", 0.2901, 0.3202, 0.8552], ["Sr", "2i", 0.4763, 0.1158, 0.1283], ["Sr", "2i", 0.4958, 0.3659, 0.3727], ["Al", "2i", 0.031, 0.9391, 0.1244], ["Al", "2i", 0.0524, 0.4543, 0.6232], ["Al", "2i", 0.0634, 0.7036, 0.8669], ["Al", "2i", 0.3216, 0.0569, 0.6002], ["Al", "2i", 0.3251, 0.5596, 0.1019], ["Al", "2i", 0.3319, 0.7915, 0.3525], ["N", "2i", 0.1144, 0.4171, 0.2202], ["N", "2i", 0.1262, 0.145, 0.9957], ["N", "2i", 0.1507, 0.6324, 0.4716], ["N", "2i", 0.1588, 0.9094, 0.7387], ["N", "2i", 0.3017, 0.7908, 0.1675], ["N", "2i", 0.3308, 0.2952, 0.6439], ["N", "2i", 0.3374, 0.0228, 0.4118], ["N", "2i", 0.3487, 0.5686, 0.9076]], "relaxed_in": "r²SCANh", "starting_structure": "a calculated one from the Materials Project", "before_relaxation": {"space_group": "P-1", "cell": {"a": 5.885, "b": 7.531, "c": 9.998, "alpha": 83.58, "beta": 76.82, "gamma": 79.55}, "sites": [["Li", "2i", 0.0327, 0.1745, 0.3875], ["Li", "2i", 0.2906, 0.3201, 0.8559], ["Sr", "2i", 0.4762, 0.1165, 0.1283], ["Sr", "2i", 0.4975, 0.3653, 0.3737], ["Al", "2i", 0.0309, 0.9382, 0.1246], ["Al", "2i", 0.052, 0.4543, 0.6234], ["Al", "2i", 0.0642, 0.7037, 0.867], ["Al", "2i", 0.3211, 0.0572, 0.6], ["Al", "2i", 0.3244, 0.559, 0.1023], ["Al", "2i", 0.3319, 0.7915, 0.3521], ["N", "2i", 0.1137, 0.4163, 0.2202], ["N", "2i", 0.1263, 0.1449, 0.9961], ["N", "2i", 0.1512, 0.6319, 0.4711], ["N", "2i", 0.1591, 0.9097, 0.7389], ["N", "2i", 0.302, 0.7906, 0.1673], ["N", "2i", 0.3308, 0.2953, 0.644], ["N", "2i", 0.338, 0.0226, 0.4116], ["N", "2i", 0.3492, 0.5691, 0.9077]]}}, "values": {"volume_Å3_per_atom": 11.41, "density_g_per_cm3": 3.75, "formation_energy_eV_per_atom": -1.381, "band_gap_eV": 4.14, "least_direct_gap_eV": 4.37, "magnetic_order": "none"}, "notes_on_the_results": {"notes": ["Relaxed LiSrAl₃N₄: space group P-1, 36 atoms in the primitive cell, 11.41 Å³ per atom, 3.75 g/cm³", "Neighbours: Li1 and Li2 have 4 N (3 at 1.98 to 2.09 and 1 at 2.34 to 2.36 Å) [LiN₄, with angles of 88 to 122°]. Sr1 and Sr2 have 8 N at 2.63 to 2.98 Å [SrN₈ cube; more N from 3.53 Å]. Al1 and Al4 have 4 N at 1.85 to 1.96 Å and 2 Al at 2.61 to 2.63 Å [AlN₄, with angles of 94 to 119°]. Al2, Al3, Al5 and Al6 have 4 N at 1.87 to 1.96 Å and 1 Al at 2.62 to 2.64 Å [AlN₄, with angles of 93 to 119°]. N1 and N5 have 3 Al at 1.86 to 1.89 Å, 1 Li at 2.34 to 2.36 Å and 2 Sr at 2.75 to 2.98 Å. N2, N3, N4, N6, N7 and N8 have 3 Al at 1.85 to 1.96 Å, 1 Li at 1.98 to 2.09 Å and 2 Sr at 2.63 to 2.87 Å. The shortest Li–Al distance is 2.69 Å, Sr–Al 3.08 Å, Sr–Sr 3.16 Å, Li–Sr 3.21 Å and Li–Li 3.24 Å.", "Formation energy: −1.381 eV per atom, from bcc Li (space group Im-3m), fcc Sr (space group Fm-3m, ferromagnetic in the lowest state that our search found in r²SCANh, unlike the real metal; the moments lower it by about 15 meV per atom), fcc Al (space group Fm-3m) and N₂ molecules.", "Magnetism: no moments.", "r²SCAN had relaxed the crystal to 11.48 Å³ per atom.", "Band gap (r²SCANh): 4.14 eV, indirect, from a point near k = (0.13, 0.33, 0.5) to the zone-boundary point k = (0.5, 0.5, 0.5). The least direct gap is 4.37 eV, at a point near k = (0.22, 0.39, 0.54). On this structure r²SCAN's gap is 3.46 eV, and its least direct gap is 3.65 eV. Here k is in the reciprocal axes of the conventional cell."]}, "run_times": {"this_calculation": ["The learned potential PET-MAD, first guess at the structure, which DFT may not use (36 atoms): 16 s on 4 vCPUs (AMD EPYC).", "r²SCAN single point, 2 runs (36 atoms): 9 s (12 k-points) and 25 s (24 k-points, spin-polarised) on 4 vCPUs (Intel Xeon).", "r²SCAN single point, 2 runs (36 atoms): 23 s (100 k-points) and 26 s (108 k-points) on 16 vCPUs (Intel Xeon).", "r²SCAN relaxation (36 atoms, 24 k-points, 5 steps): 12 s on 16 vCPUs (AMD EPYC).", "r²SCANh relaxation (36 atoms, 12 k-points, 5 steps): 80 s on 16 vCPUs (AMD EPYC).", "r²SCAN single point with band energies, 3 runs (36 atoms, 30 k-points): from 13 s (bands at 66 k-points) to 20 s (bands at 30 k-points) on 16 vCPUs (AMD EPYC), summing to 52 s.", "r²SCANh single point with band energies (36 atoms, 18 k-points, bands at 3 k-points): 66 s on 16 vCPUs (AMD EPYC).", "Together these used 72 vCPU-minutes."]}}